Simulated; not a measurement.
{"formula": "CuVO4", "space_group": "Imma", "property": "orbital make-up of the electronic states", "method": {"name": "r²SCAN+rVV10, with Löwdin's projections of the states", "program": "our DFT code", "known_error": "In our tests on 61 crystals, our DFT code and VASP agreed within 0.05 eV on a centre and 1 point on a share nine times in ten, but another choice of orbitals often changes a share by 10 to 60% of itself, and typically moves a centre by 0.1 eV, or by 0.3 for an early metal's d and 0.7 for a metal's p."}, "notes": ["Our DFT code projects the states on free atoms' orbitals, made orthogonal by Löwdin's method, and our own script averages over energy, so counts and shares are approximate.", "A shell's centre is the mean energy of the middle 80% of its filled states, over all its element's atoms, and its marks are the means around their 10% and 90% points. Its count includes its share of the bonds, so a formally empty shell has one too.", "What a shell has below the lowest energy that is counted, as in the 2s bands of N, O and F, is left out, so its count can be short.", "Energies are from the valence-band top, and states are counted down to −12 eV. A shell may have gaps between its marks, so its centre is a mean and needn't be a level. Weight in a distant band can pull a mark far out, and the centre too.", "The shares of the highest filled and the lowest empty state are means over any states that are degenerate with them. Those within 0.3 eV can differ, since a flatter band nearby can outweigh that state.", "The rest of the states lies in shells that aren't named, such as most elements' outer s, or in no orbital, as between the atoms. Most metals' empty p shells aren't projected on, so their neighbours' counts and shares take in part of that weight."], "caution": "The crystal's structure or ground state is in some doubt; see the notes after the results.", "values": {"filled_shells": {"Cu 3d": {"electrons_per_atom": 9.0, "centre_eV": -3.0, "lower_mark_eV": -5.7, "upper_mark_eV": -0.8}, "V 3d": {"electrons_per_atom": 2.9, "centre_eV": -3.79, "lower_mark_eV": -5.7, "upper_mark_eV": -1.8}, "O 2p": {"electrons_per_atom": 4.8, "centre_eV": -3.19, "lower_mark_eV": -5.8, "upper_mark_eV": -0.8}}, "shares_within_0.3_eV_of_the_valence_band_top_percent": {"O 2p": 74, "Cu 3d": 23, "V 3d": 1, "the rest": 2}, "shares_within_0.3_eV_of_the_conduction_band_bottom_percent": {"O 2p": 46, "Cu 3d": 40, "V 3d": 6, "the rest": 7}, "shares_of_the_highest_filled_state_percent": {"O 2p": 76, "Cu 3d": 21, "V 3d": 1, "the rest": 2}, "shares_of_the_lowest_empty_state_percent": {"Cu 3d": 43, "O 2p": 42, "V 3d": 7, "the rest": 9}}, "structure": {"cell": {"a": 5.588, "b": 6.104, "c": 7.448}, "sites": [["Cu", "4c", 0.25, 0.25, 0.25], ["V", "4e", 0, 0.25, 0.711], ["O", "8h", 0, 0.057, 0.2327], ["O", "8i", 0.2406, 0.25, 0.5796]], "relaxed_in": "r²SCAN+rVV10", "starting_structure": "a calculated one from the Alexandria database"}, "ground_state": {"method": "r²SCAN+rVV10", "program": "our DFT code", "energy_above_hull_meV_per_atom": 83, "magnetic_order": "none"}, "notes_on_the_results": {"notes": ["The remaining notes are on the crystal's structure and ground state.", "Learned potentials relaxed some other structures of this formula and put them higher, and DFT didn't calculate them, so one may still be lower.", "In r²SCAN+rVV10, a gap as narrow as this crystal's is often half the real one, or less."]}, "run_times": {"this_property": ["Our DFT code, r²SCAN+rVV10 single point with density of states (12 atoms, 7×7×7 k-mesh, 14×14×14 k-mesh for the density of states): 20 s on 16 vCPUs (AMD EPYC)."]}}